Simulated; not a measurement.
{"formula": "Ac3TaO7", "space_group": "Cmcm", "property": "Bader charges", "method": {"name": "r²SCAN, with Bader's analysis of the density", "program": "our DFT code", "known_error": "In our tests on over 100 crystals, our DFT code's and VASP's mean charges of an element differed by 0.01 e in the median, and by about 0.3 e at most, in perchlorates, where our DFT code's match a calculation with all the electrons."}, "notes": ["Sites are numbered by element in the order of the structure's list, and are given only where an element's atoms differ by 0.05 e or more.", "A Bader charge is not an oxidation state: in a salt it's usually smaller, and in an alloy it also counts how the atoms share the space.", "Our own script averages the atoms' charges, and gives any maximum of the density on a bond between two like atoms of a non-metal or metalloid to those atoms.", "The values leave out spin–orbit coupling.", "The remaining notes are on the crystal's structure and ground state.", "In a wide-gap oxide of Ti, V, Nb, Ta, Mo or W, the gap in r²SCAN is typically 0 to 15% below the measured edge of absorption, by our tests.", "With spin–orbit coupling a gap in r²SCAN is usually too narrow, so it needn't be nearer the real one than the gap without."], "caution": "The crystal's structure or ground state is in some doubt; see the notes after the results.", "values": {"mean_charges_e": {"Ac": 2.27, "Ta": 3.0, "O": -1.4}, "charges_of_unlike_sites_e": {"O1": -1.35, "O2": -1.47, "O3": -1.38}, "mean_basin_volumes_Å3": {"Ac": 21.6, "Ta": 9.2, "O": 15.0}}, "structure": {"cell": {"a": 11.592, "b": 7.77, "c": 7.941}, "sites": [["Ac", "4a", 0, 0, 0], ["Ac", "8g", 0.2248, 0.3046, 0.25], ["Ta", "4b", 0, 0.5, 0], ["O", "4c", 0, 0.4411, 0.25], ["O", "8g", 0.1298, 0.0279, 0.25], ["O", "16h", 0.1212, 0.3203, 0.5334]], "relaxed_in": "r²SCAN", "starting_structure": "a calculated one from the Alexandria database"}, "ground_state": {"method": "r²SCAN", "program": "our DFT code", "energy_above_hull_meV_per_atom": 0, "magnetic_order": "none"}, "notes_on_the_results": {"notes": ["The remaining notes are on the crystal's structure and ground state.", "Learned potentials relaxed some other structures of this formula and put them higher, and DFT didn't calculate them, so one may still be lower."]}, "run_times": {"this_property": ["Our DFT code, r²SCAN single point with Bader charges (22 atoms, 128 k-points): 29 s on 16 vCPUs (Intel Xeon)."]}}